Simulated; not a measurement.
{"property": "local vibrational modes of a defect", "host": "germanium", "formula": "Ge", "defect": "an interstitial H", "symbol": "H_i", "charge": "+1", "space_group_of_the_host": "Fd-3m", "series": ["Local modes of an interstitial atom in germanium", "Local modes of H_i in germanium, by charge", "Local modes of H_i(+1) across hosts"], "method": "Every value is calculated by DFT, and not measured, in the plane-wave PAW program VASP 6.6.1, and is in the meta-GGA r²SCAN unless it's under another method's name. The cell has 64 sites, on the measured lattice (at 298 K, doi:10.1107/S0021889875010965), with a shifted 2×2×2 k-mesh, a cutoff of 500 eV and the PAW files Ge_d and H_GW. Its charge has a uniform background, and its forces no correction for that. Each run began with a rough one in PBEsol, from neutral atoms, whose mismatch in charge can set off a BRMIX warning there. The form and spin that it starts from were the lowest at this charge in HSE06, in a search of many sites, shapes and spins in our DFT code, on an earlier build, in which this charge is stable for some Fermi levels. That leaves out states whose carrier spreads into the host's bands. Such a search misses a lower form in about 4% of cases. r²SCAN relaxed that start, and moved the light atom (H#1) by ±0.02 Å along three axes. The other force constants began as the perfect supercell's in r²SCAN, with guessed springs for new bonds. Those that a local mode needs were then calculated, by further moves along it, until at least 95% of it lay along calculated moves. That analysis is by our own code. To compare methods, r²SCAN, the screened hybrid HSE06 and the GGAs PBEsol and RPBE were each set to relax the defect in a cell of 64 sites with one k-point, and to move it there along the highest of those modes, up to three (only the highest of a degenerate set), allowing for a small change in their shape. All keep that one lattice. Each method's own would change its values. A stretch's anharmonic levels solve Schrödinger's equation on r²SCAN's curve along that mode alone. That leaves out its coupling to bends, rotation and the neighbours' own motion, which matters most for H between two atoms or in a strong hydrogen bond. There is no dispersion term, spin–orbit coupling, temperature or zero-point expansion of the lattice.", "lab_check": "For modes of H, r²SCAN passed a check against 43 measured lines, mostly stretches, in Si, Ge, III–V and II–VI compounds and oxides. Taking the anharmonic fundamental where one is given, it was 3.3% off on average and 12% at worst, and its changes between defects in one host were 15% off, with the right sign in all 61 that were over 3%. Ten of those stretches have only a harmonic value, which was 5% too high on average. With the same anharmonic shifts, HSE06 was about 4% off (mostly too high), PBEsol 6% (mostly too low) and RPBE 3%. Over both H and heavier atoms, 45 isotope shifts were 4.6% off. Most of the measured lines were read in abstracts, reviews and tables, and no mode in a gap of the host's bands was among them.", "known_error": "No larger cell was tried in this host. In silicon, a cell of this size with this k-mesh mostly gave wavenumbers up to 3% lower than one of 216 sites, and another structure for H beside Pt or Ag. Harder PAW files at 950 eV changed 115 defects' modes by 0.5% on average and 7% at most. Moving every atom changed three defects' by at most 0.2%. A mode near a band's edge can count as local in one cell and not in another, and one can be missed if it's weakly localised, above all in a gap, or if it lies mostly on a displaced neighbour. Under 1,000 cm⁻¹ HSE06's values, which come from its forces, are now and then rough. ", "definitions": "A local mode here lies outside the perfect crystal's phonon bands (over 1% above their top, or in a gap and 2.5% clear of them), and has at least 30% of its kinetic energy on the light atoms and their neighbours. The defect's other atoms may have modes of their own, which are given apart, and only where they were calculated and lie over 2% above the bands. The point group is that of the atoms within about 3 Å of the defect, to 0.05 Å. Modes that it makes degenerate are given as one, at their mean, since the cell's shape and its k-points can split them, and can lower the point group too. Wavenumbers are harmonic unless they're called anharmonic, and are for each element's commonest isotope. Whether a mode shows in infrared absorption or Raman scattering isn't calculated. A light atom's force constants and own wavenumbers are with every other atom held, along its three principal axes, and aren't lines of a spectrum. Its quartiles are those of the wavenumbers among which its kinetic energy along that axis is shared once all atoms move. Inside the host's bands these are rough, since they rest mostly on the perfect crystal's force constants, and are no sharp lines. A small v is a vacancy.", "structure_in_r²SCAN": {"shape": "One H lies between the sites, with 2 Ge at 1.65 Å. Of the host's other atoms, these have drawn apart: Ge–Ge from 2.45 to 3.29 Å.", "point_group": "D3d", "atoms_Å": {"H#1": "0.000 0.000 0.000", "Ge#2": "-0.951 0.954 0.948", "Ge#3": "0.951 -0.948 -0.954"}, "largest_force_left_eV/Å": 0.003}, "electrons_in_r²SCAN": {"net_spin_μB": 0, "least_gap_within_one_spin_at_the_k_point_eV": 0.85, "energies_of_other_net_spins_above_it_unrelaxed_with_64_sites_and_one_k_point_eV": {"2 μB": 0.78}}, "top_of_the_host's_phonon_bands_in_r²SCAN": "297 cm⁻¹, from the force constants of a perfect cell of 216 sites.", "local_modes": [{"r²SCAN_wavenumber_cm⁻¹": 1948, "degeneracy": 1, "lies": "556% above the host's phonon bands", "motion": "H#1 moves to and fro between Ge#3 and Ge#2, lengthening one distance as it shortens the other: an asymmetric stretch.", "shares_of_its_kinetic_energy": {"H#1": 0.99}, "moves_for_a_longest_of_1": {"H#1": "-0.58 0.58 0.58"}, "changes_of_bonds_with_those_moves": {"H#1–Ge#3": 1.01, "H#1–Ge#2": -1.01}, "direction_of_H#1's_move": "0° from a ⟨111⟩ direction", "isotopes_in_r²SCAN": [{"change": "D in place of H at H#1", "wavenumber_cm⁻¹": 1381, "shift_cm⁻¹": -566.8, "ratio_of_H's_to_D's": 1.41}], "anharmonic_in_r²SCAN": {"fundamental_cm⁻¹": "not given, as the stretch pulls on the neighbours too hard for one coordinate to describe it, which makes its harmonic value rough too", "change_in_Ge#3–H#1_in_Å_and_energy_in_eV": ["-0.335 0.990", "-0.167 0.208", "0.000 0.000", "0.167 0.208", "0.335 0.990"]}, "by_method_with_64_sites_and_one_k_point_cm⁻¹": {"r²SCAN": 1933, "HSE06": 1933, "PBEsol": 1846, "RPBE": 1876}, "methods'_range_as_%_of_their_mean": 4.6}, {"r²SCAN_wavenumber_cm⁻¹": 341, "degeneracy": 2, "split_in_this_cell_into_cm⁻¹": [347, 335], "lies": "15% above the host's phonon bands", "motion": "H#1 moves across its bonds to Ge#3 and Ge#2: a bend, or wag.", "shares_of_its_kinetic_energy": {"H#1": 0.85}, "isotopes_in_r²SCAN": [{"change": "D in place of H at H#1", "no_value": "It then mixes with other modes, or no longer counts as local."}], "by_method_with_64_sites_and_one_k_point_cm⁻¹": {"r²SCAN": 338, "PBEsol": 290, "RPBE": 300}, "methods'_range_as_%_of_their_mean": 15.4}], "light_atoms_in_r²SCAN": [{"atom": "H#1", "neighbours_Å": {"Ge#3": 1.647, "Ge#2": 1.647}, "angle_between_them_°": 180, "principal_axes": [{"axis": "-0.58 0.58 0.58", "force_constant_eV/Å²": 14.0, "own_wavenumber_cm⁻¹": 1943, "quartiles_cm⁻¹": [1950, 1950, 1950]}, {"axis": "-0.45 -0.82 0.37", "force_constant_eV/Å²": 0.41, "own_wavenumber_cm⁻¹": 334, "quartiles_cm⁻¹": [350, 350, 350]}, {"axis": "0.68 -0.05 0.73", "force_constant_eV/Å²": 0.38, "own_wavenumber_cm⁻¹": 321, "quartiles_cm⁻¹": [340, 340, 340]}], "harmonic_zero_point_energy_saved_by_D_meV": 47}], "bonds_by_method_with_64_sites_and_one_k_point_Å": {"mean from H#1 to Ge#3 and Ge#2": {"r²SCAN": 1.647, "HSE06": 1.648, "PBEsol": 1.661, "RPBE": 1.655}}, "host_crystal": {"primitive_cell_Å": ["0.0000 2.8289 -2.8289", "-2.8285 -2.8288 0.0000", "0.0000 2.8289 2.8289"], "supercell_matrices": {"64 sites": [[2, 4, 2], [2, 0, 2], [2, 0, -2]]}}, "run_times": ["r²SCAN relaxation, force constants and local modes, in VASP, in the small cell, on a 2×2×2 k-mesh (65 atoms): 6,029 s on 32 vCPUs (AMD EPYC).", "r²SCAN relaxation and displacements, in VASP, in the small cell (65 atoms): 804 s on 16 vCPUs (AMD EPYC).", "HSE06 relaxation and displacements, in VASP, in the small cell (65 atoms): 2,722 s on 32 vCPUs (AMD EPYC).", "PBEsol relaxation and displacements, in VASP, in the small cell (65 atoms): 552 s on 16 vCPUs (AMD EPYC).", "RPBE relaxation and displacements, in VASP, in the small cell (65 atoms): 749 s on 16 vCPUs (AMD EPYC).", "r²SCAN single point at another spin, in VASP, in the small cell (65 atoms): 205 s on 32 vCPUs (AMD EPYC)."]}